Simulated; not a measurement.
{"formula": "TiNiP", "space_group": "Pnma", "property": "vacancy", "of": {"defect": "Ti vacancy", "charge": 0}, "method": {"name": "r²SCAN supercell, relaxed in a fixed cell", "program": "dft", "known_error": "In 25 pure metals the vacancy's energy was 0.3 eV from the measured one on average and up to 1.1 eV off; no alloy or metallic compound was checked, and of magnetic compounds only two oxides, whose O vacancies were 0.3 and 0.9 eV too high."}, "notes": ["It is in a supercell of 72 atoms that repeats every 9.8 Å.", "In the compound the chemical potential of Ti is at most its element's, and wherever it is lower, the vacancy costs less by as much."], "caution": "The crystal's structure or ground state is in some doubt; see the notes after the results.", "values": {"formation_energy_with_its_atom_put_in_its_element_eV": 2.27, "the_same_with_no_atom_moved_eV": 2.38, "element_as": "ω-Ti (space group P6/mmm, lower in r²SCAN than its usual form)", "change_of_net_moment_muB": 0.0}, "structure": {"cell": {"a": 6.039, "b": 3.555, "c": 6.88}, "sites": [["Ti", "4c", 0.025, 0.25, 0.1756], ["Ni", "4c", 0.1474, 0.25, 0.5641], ["P", "4c", 0.2701, 0.25, 0.878]], "relaxed_in": "r²SCAN", "starting_structure": "a calculated one from the Materials Project"}, "ground_state": {"method": "r²SCAN", "program": "dft", "energy_above_hull_meV_per_atom": 0, "magnetic_order": "none"}, "notes_on_the_results": {"notes": ["Relaxing moves the nearest atoms: 5 P by 0.04 Å inwards on average; 6 Ni by under 0.01 Å on average; 2 Ti by 0.02 Å inwards.", "A learned potential (PET-OMat) gave DFT its first guess, and found no other low minimum by pushing the atoms around this vacancy.", "The remaining notes are on the crystal's structure and ground state.", "Learned potentials relaxed some other structures of this formula and put them higher, and DFT didn't calculate them, so one may still be lower."]}, "run_times": {"this_property": ["The learned potential PET-OMat, relaxations of a supercell with a vacancy (71 atoms, 1 defect position): 34 s on 16 vCPUs (AMD EPYC).", "r²SCAN relaxation in a fixed cell, 2 runs (18 k-points, 4 steps): 56 s (71 atoms) and 69 s (72 atoms) on 16 vCPUs (AMD EPYC).", "r²SCAN single point, 5 runs: from 33 s (71 atoms, 18 k-points) to 5.4 min (71 atoms, 180 k-points) on 16 vCPUs (AMD EPYC), summing to 11 min.", "r²SCAN single point (12 atoms, 108 k-points): 26 s on 4 vCPUs (Intel Xeon).", "Together these used 3.5 vCPU-hours.", "Its runs, timed or not, include those on the perfect crystal, but not any shared ones behind its element's energy."]}}